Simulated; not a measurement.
{"formula": "Pd2ZrIn", "space_group": "Fm-3m", "property": "Bader charges", "method": {"name": "r²SCAN, with Bader's analysis of the density", "program": "our DFT code", "known_error": "In our tests on over 100 crystals, our DFT code's and VASP's mean charges of an element differed by 0.01 e in the median, and by about 0.3 e at most, in perchlorates, where our DFT code's match a calculation with all the electrons."}, "notes": ["A Bader charge is not an oxidation state: in a salt it's usually smaller, and in an alloy it also counts how the atoms share the space.", "Our own script averages the atoms' charges, and gives any maximum of the density on a bond between two like atoms of a non-metal or metalloid to those atoms.", "Electrons between the atoms, as in an electride, count as an atom's unless the density has a maximum there."], "values": {"mean_charges_e": {"Pd": -1.0, "Zr": 1.71, "In": 0.29}, "mean_basin_volumes_Å3": {"Pd": 20.0, "Zr": 13.7, "In": 17.6}}, "structure": {"cell": {"a": 6.581}, "sites": [["Pd", "8c", 0.25, 0.25, 0.25], ["Zr", "4a", 0, 0, 0], ["In", "4b", 0.5, 0.5, 0.5]], "relaxed_in": "r²SCAN", "starting_structure": "a calculated one from the Materials Cloud three-dimensional crystals database, as copied in the data set Massive Atomic Diversity"}, "ground_state": {"method": "r²SCAN", "program": "our DFT code", "energy_above_hull_meV_per_atom": 0, "magnetic_order": "none"}, "run_times": {"this_property": ["Our DFT code, r²SCAN single point with Bader charges (4 atoms, 14×14×14 k-mesh): 5 s on 4 vCPUs (AMD EPYC)."]}}